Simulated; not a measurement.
{"material": "amorphous Zr₉₁Y₉ oxide", "nominal_atomic_percent": {"O": 66.16, "Y": 3.05, "Zr": 30.8}, "how_its_cells_were_made": "The learned potential PET-MAD-S 1.6 cooled 6 melts of about 100 atoms (starting temperature 3700 to 4200 K) at 80 to 92 K/ps, with its pressure corrected to DFT's, to 45% of their starting temperature, and then to 300 K in a few ps. VASP, in r²SCAN+rVV10 without spin, then relaxed each glass's atoms and volume at 0 K. Springs kept the hot anions from pairing. So fast a quench leaves more disorder than a real glass has, and the composition may really crystallise or unmix.", "cells": 6, "density": {"method": "The volume that VASP's r²SCAN+rVV10 gave after the learned potential's quench.", "known_error": "It was 4% from the measured density (root mean square) in 45 oxide glasses and dense films.", "g_per_cm3": 5.61}, "thermal_conductivity": {"method": "Calculated by the harmonic theory of Allen and Feldman, in r²SCAN+rVV10 without spin, by our plane-wave PAW DFT code. That relaxed each cell's atoms again at its volume, to 0.003 eV/Å, and found its force constants by perturbation theory, at 500 eV and Γ. They were interpolated to 4×4×4 wavevectors, with the long-ranged forces of the Born charges. A mode's diffusivity sums its couplings to the others by the heat flux, and we gave that sum's delta function a Gaussian's standard deviation of 1.1 to 1.2 meV, which is four spacings of the lower half of the modes. The modes have Bose–Einstein statistics, and the structure is frozen at every temperature. Anharmonicity, the long free paths of sound waves, any electrons' heat and a film's interfaces are left out.", "known_error": "It usually reads low, and it failed its check on films. For about 55 bulk oxide glasses at room temperature, it gave a median 0.8 of the measured value, and 0.65 to 1.1 for eight in ten. About a quarter of those were measured as diffusivities, which we multiplied by our own heat capacities. For 19 oxide and nitride films the median was 0.8 too, but that range was 0.5 to 1.6, and it predicted the changes between one laboratory's films no better than assuming none. In–Zn and In–Ga–Zn oxides read 0.45 to 0.75, and no oxide of Hf or Zr could be checked. Other temperatures are nearly unchecked, and the cold values can be much lower still, as Si₃N₄'s was at 100 K.", "numerical_tests": "In tests on three to fourteen oxide cells each, other k-points, a higher cutoff or HSE06 moved the value at 300 K by under 2%. Twice the atoms moved Al₂O₃'s by 2%, and SiO₂'s by −1 ± 8%. VASP's force constants, with our own sum, agreed within 3% in two cells.", "cautions": ["Some of these results are doubtful; see the notes after them."], "at_300_k_w_per_m_k": 1.08, "its_standard_error_over_the_cells": 0.02, "by_cell_at_300_k_w_per_m_k": {"1": 1.04, "2": 1.14, "3": 1.1, "4": 1.05, "5": 1.04, "6": 1.12}, "thermal_diffusivity_at_300_k_mm2_per_s": 0.42, "by_temperature_w_per_m_k": {"100 K": 0.513, "150 K": 0.738, "200 K": 0.897, "250 K": 1.01, "300 K": 1.08, "400 K": 1.17, "500 K": 1.22, "600 K": 1.25}, "notes_on_the_results": {"cautions": ["In cell 6, the Bragg reflections are near or over our limit for a glass, so there may be some crystalline order."]}}, "minimum_thermal_conductivity": {"method": "Cahill and Pohl's formula, for comparison, with the speeds of sound from Voigt's averages of VASP's r²SCAN+rVV10 elastic constants. For those a learned potential proposed how the ions follow a strain.", "known_error": "For about 75 oxides and nitrides, the value at 300 K was a median 1.0 times the measured one, and 0.7 to 1.6 for eight in ten. Such cells' Young's moduli average about a fifth under the measured ones, so the speeds are probably a tenth low.", "longitudinal_and_transverse_speeds_km_per_s": [6.21, 3.24], "at_300_k_w_per_m_k": 1.1, "at_high_temperature_w_per_m_k": 1.3}, "thermodynamics": {"method": "Our harmonic sums over the same r²SCAN+rVV10 modes of our DFT code, at constant volume.", "known_error": "They weren't checked against measurements. They leave out anharmonicity, expansion, the glass transition and the configurational entropy.", "heat_capacity_j_per_g_k": {"100 K": 0.174, "150 K": 0.278, "200 K": 0.359, "250 K": 0.417, "300 K": 0.459, "400 K": 0.512, "500 K": 0.541, "600 K": 0.558}, "vibrational_entropy_at_300_k_j_per_k_and_mole_of_atoms": 18.8, "zero_point_energy_mev_per_atom": 67.7}, "vibrations": {"method": "Our sums over the same harmonic r²SCAN+rVV10 modes and Allen–Feldman diffusivities of our DFT code, with the cells pooled. A participation ratio is 1 where all atoms share a mode's energy equally.", "known_error": "They weren't checked against measurements. In four cells of various glasses, VASP's wavenumbers agreed within about 5 cm⁻¹ (root mean square). So small a cell describes the lowest band poorly, and overstates a localised mode's participation ratio.", "columns": ["per cent of the modes", "their mean diffusivity in mm²/s", "per cent of the conductivity at 300 K", "their mean participation ratio at Γ", "per cent of the infrared intensity at Γ, by the Born charges of every cell"], "by_wavenumber_per_cm": {"0 to 50": [1.1, 1.264, 4.1, 0.19, 0.1], "50 to 100": [4.9, 0.68, 10.2, 0.27, 0.9], "100 to 150": [8.6, 0.547, 14.2, 0.31, 1.8], "150 to 200": [9.3, 0.511, 13.9, 0.36, 3.9], "200 to 250": [9.0, 0.466, 11.9, 0.42, 8.2], "250 to 300": [9.4, 0.389, 9.9, 0.45, 13.1], "300 to 350": [8.8, 0.335, 7.5, 0.46, 18.0], "350 to 400": [8.2, 0.329, 6.5, 0.44, 16.8], "400 to 450": [7.9, 0.335, 5.9, 0.41, 12.3], "450 to 500": [7.8, 0.325, 5.3, 0.38, 8.5], "500 to 550": [6.9, 0.301, 3.9, 0.36, 6.1], "550 to 600": [5.5, 0.269, 2.6, 0.32, 4.6], "600 to 650": [3.0, 0.252, 1.2, 0.29, 1.7], "650 to 700": [3.8, 0.277, 1.5, 0.32, 1.6], "700 to 750": [3.7, 0.242, 1.1, 0.24, 1.3], "750 to 800": [2.0, 0.148, 0.3, 0.12, 0.7], "800 to 850": [0.3, 0.134, 0.0, 0.04, 0.2], "850 to 900": [0.1, 0.243, 0.0, 0.02, 0.2]}}, "dielectric_response": {"method": "Perturbation theory in r²SCAN+rVV10 by our DFT code, on a shifted 2×2×2 mesh, with the ions' part from the harmonic modes at Γ. One soft mode can dominate that part in a cell, so these are medians over every cell.", "known_error": "These weren't themselves checked against measurements. In 356 oxide cells both constants were a median 2% above those of a method in VASP, whose static constant erred by about 25% against measured oxides. That one was 1.6 to 1.8 times too high for five of nine films with much La or Zr, and only 0.4 to 0.6 of the four highest measured constants, those of Nb₂O₅, SrTa₂O₆, LaLuO₃ and a bismuth borate.", "electronic_dielectric_constant": 4.78, "static_dielectric_constant": 25.5, "mean_born_charges_e": {"O": -2.59, "Y": 3.99, "Zr": 5.17}}, "run_times": ["r²SCAN+rVV10 relaxation, perturbation theory with a field and Allen–Feldman sums in our DFT code, 6 runs (98 to 103 atoms): 482 to 700 s each on 16 vCPUs (AMD EPYC)."]}